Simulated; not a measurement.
{"formula": "NiAu8Zn2", "space_group": "C2/m", "property": "relaxed structure and formation energy", "method": {"name": "r²SCAN", "program": "our DFT code", "known_error": "On magnetic metals in our tests, it missed measured formation enthalpies by 0.08 eV per atom and volumes by 2% on average. Its competing phases and elements may have used any of our builds. Put on one zero, their energies agreed within 0.13 meV per atom in nine of ten, but about one magnetic run in fifty ended in another state."}, "notes": ["A learned potential took the relaxation's first steps, and DFT finished it. No distortion of lower symmetry was looked for, except any that an order of spins or orbitals brings, so the crystal may be unstable against one.", "The values with spin–orbit coupling rest on a further run, with no atom moved and the spins started along c. All the others leave it out. In our tests on six compounds, our DFT code and VASP differed by 0.01 eV per atom on average in the coupling's effect on the formation energy.", "The hull is built from a list of measured and predicted phases of these elements, in the same method. Most of those were relaxed by a learned potential and then loosely by DFT, which in a few left the potential's cell as it was.", "In our tests the cohesive energies of 22 transition metals missed by 0.4 eV per atom on average, and a compound carries its elements' errors in proportion.", "The states at the Fermi level are averaged over about 0.1 eV.", "A label such as Au1 counts that element's sites, in the structure's order.", "The formation energy is relative to ferromagnetic fcc Ni, fcc Au and hcp Zn.", "Our list of phases has no other structure of this formula, so none was compared."], "caution": "Some of these results are doubtful; see the notes after them.", "structure": {"cell": {"a": 14.279, "b": 4.093, "c": 6.438, "beta": 108.01}, "sites": [["Ni", "2a", 0, 0, 0], ["Au", "4i", 0.099, 0, 0.4522], ["Au", "4i", 0.1754, 0, 0.9189], ["Au", "4i", 0.3535, 0, 0.7962], ["Au", "4i", 0.4591, 0, 0.2612], ["Zn", "4i", 0.2804, 0, 0.3488]], "relaxed_in": "r²SCAN", "before_relaxation": {"source": "a calculated one from the Alexandria database", "space_group": "C2/m", "cell": {"a": 14.356, "b": 4.151, "c": 6.576, "beta": 108.57}, "sites": [["Ni", "2a", 0, 0, 0], ["Au", "4i", 0.1, 0, 0.4516], ["Au", "4i", 0.1759, 0, 0.918], ["Au", "4i", 0.3565, 0, 0.8025], ["Au", "4i", 0.4581, 0, 0.2653], ["Zn", "4i", 0.2787, 0, 0.3499]]}}, "values": {"formation_energy_eV_per_atom": -0.06, "energy_above_hull_meV_per_atom": 49, "cohesive_energy_eV_per_atom": 3.24, "band_gap_eV": 0.0, "states_at_fermi_level_per_eV_per_atom": 0.37, "unenhanced_sommerfeld_coefficient_mJ_per_K2_per_mol_of_atoms": 0.86, "density_g_per_cm3": 16.38, "volume_Å3_per_atom": 16.27, "magnetic_order": "antiferromagnetic", "kind_of_order_is_decided_in_this_method": false, "net_moment_μB_per_formula_unit": 0.0, "formation_energy_with_spin_orbit_eV_per_atom": -0.07, "band_gap_with_spin_orbit_eV": 0.0, "states_at_fermi_level_with_spin_orbit_per_eV_per_atom": 0.38, "dimensions_of_bonding": 3, "is_polar": false, "nearest_neighbours_Å": {"Au–Zn": 2.71, "Ni–Au": 2.71}, "neighbours": {"Ni": "12 Au (2 at 2.71, 6 at 2.82 and 4 at 2.93 Å) [cuboctahedron]", "Au1": "3 Zn (2 at 2.73 and 1 at 2.87 Å), 8 Au at 2.81 to 3.07 Å and 1 Ni at 2.82 Å [cuboctahedron]", "Au2": "3 Zn (1 at 2.71 and 2 at 2.87 Å), 1 Ni at 2.71 Å and 8 Au at 2.80 to 2.91 Å [cuboctahedron]", "Au3": "3 Zn (1 at 2.74 and 2 at 2.76 Å), 7 Au at 2.81 to 2.91 Å and 2 Ni at 2.93 Å [cuboctahedron]", "Au4": "1 Zn at 2.78 Å, 9 Au at 2.80 to 3.04 Å and 2 Ni at 2.82 Å [cuboctahedron]", "Zn": "10 Au at 2.71 to 2.87 Å and 2 Zn at 3.13 Å [cuboctahedron]"}, "shortest_distances_of_other_pairs_Å": {"Ni–Zn": 3.94}, "lowest_mixture_of_other_formulas": [{"formula": "Au3Zn", "space_group": "Cmce", "share_of_atoms": 0.727, "formation_energy_eV_per_atom": -0.149, "structure_is_from": "the Materials Project"}, {"formula": "Au", "share_of_atoms": 0.182}, {"formula": "Ni", "share_of_atoms": 0.091}], "energy_above_that_mixture_meV_per_atom": 49}, "notes_on_the_results": {"notes": ["The magnetic order is undecided, since the lowest states are too close to rank with confidence. Only some starts reach its moments, and DFT often gives such a metal moments that the real one lacks, so this one's may not be real."]}, "run_times": {"relaxation_and_ground_state": ["The learned potential PET-OMat, first guess at the structure, which DFT may not use (11 atoms): 8 s on 4 vCPUs (Intel Xeon).", "Our DFT code, r²SCAN single point, 6 runs (11 atoms): from 17 s (200 k-points, light settings) to 30 s (60 k-points, spin-polarised) on 4 vCPUs, summing to 2.2 min.", "Our DFT code, r²SCAN single point, 11 runs: from 8 s (11 atoms, 200 k-points, spin-polarised, light settings) to 57 s (22 atoms, 120 k-points, spin-polarised, light settings) on 16 vCPUs, summing to 5.2 min.", "Our DFT code, r²SCAN relaxation, 5 runs: from 12 s (11 atoms, 225 k-points, 6 steps) to 60 s (22 atoms, 288 k-points, spin-polarised, 6 steps) on 16 vCPUs (AMD EPYC), summing to 2.5 min.", "Our DFT code, r²SCAN single point with band energies (22 atoms, 288 k-points, bands at 203 k-points, spin-polarised): 3.6 min on 16 vCPUs (Intel Xeon).", "Our DFT code, r²SCAN single point with density of states (22 atoms, 54 k-points, 432-point k-mesh for the density of states, spin-polarised): 50 s on 16 vCPUs (AMD EPYC).", "Our DFT code, r²SCAN+SOC single point with density of states (22 atoms, 54 k-points, 432-point k-mesh for the density of states): 3.3 min on 16 vCPUs (AMD EPYC).", "Together these used 4.3 vCPU-hours."]}}